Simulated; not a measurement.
{"formula": "RhPtZn4Si2", "space_group": "P-6m2", "property": "electric field gradients and quadrupole couplings", "method": {"name": "r²SCAN", "program": "dft", "known_error": "These runs use's own PAW data, which differ from the ground state's."}, "notes": ["The gradients are for atoms at rest. Vzz is the tensor's principal value of largest size. A coupling is the size of eQVzz/h, for the isotope's tabulated quadrupole moment Q (Stone, IAEA, INDC(NDS)-0833, 2021). A site's number counts its element's sites in the structure's order.", "Spin–orbit coupling is left out, which can move the gradients at and beside Pt. In our tests it moved some heavy elements' by next to nothing, and Bi's in Bi₂Se₃ by over half.", "We haven't compared a gradient at Pt with measurement, so the known error doesn't cover it."], "values": {"sites": {"Rh": {"Vzz_1e21_V_per_m2": 3.84, "asymmetry": 0.0}, "Pt": {"Vzz_1e21_V_per_m2": 14.0, "asymmetry": 0.0, "Vzz_axis": "along c"}, "Zn1": {"Vzz_1e21_V_per_m2": -2.88, "asymmetry": 0.0, "isotope": "67Zn", "quadrupole_coupling_size_MHz": 8.5, "highest_NQR_line_MHz": 2.55}, "Zn2": {"Vzz_1e21_V_per_m2": 0.25, "asymmetry": 0.0, "isotope": "67Zn", "quadrupole_coupling_size_MHz": 0.75, "highest_NQR_line_MHz": 0.225}, "Si1": {"Vzz_1e21_V_per_m2": 8.54, "asymmetry": 0.0}, "Si2": {"Vzz_1e21_V_per_m2": 7.79, "asymmetry": 0.0}}}, "structure": {"cell": {"a": 4.096, "c": 8.108}, "sites": [["Rh", "1a", 0, 0, 0], ["Pt", "1d", "1/3", "2/3", 0.5], ["Zn", "2g", 0, 0, 0.3213], ["Zn", "2h", "1/3", "2/3", 0.1668], ["Si", "1e", "2/3", "1/3", 0], ["Si", "1f", "2/3", "1/3", 0.5]], "relaxed_in": "r²SCAN", "starting_structure": "a calculated one from the Open Quantum Materials Database"}, "ground_state": {"method": "r²SCAN", "program": "dft", "energy_above_hull_meV_per_atom": 32, "magnetic_order": "none"}, "notes_on_the_results": {"notes": ["By Löwdin's projections in the DFT code, Pt's d orbitals hold 9.12 electrons, and dxy + dx²−y² − (dxz + dyz)/2 − dz² is −0.06, with z along the axis of Vzz. These counts move charge from anions to cations, so they compare only between sites with like neighbours, and to about 0.03 electron. A positive imbalance makes Vzz more positive, but uneven p orbitals, which aren't counted, often outweigh it.", "The gradient at Pt is what is left of large parts that cancel.", "At Rh, Zn1, Zn2, Si1 and Si2, a coarser mesh of k-points may change the gradient by up to a quarter, or by 0.04 × 10²¹ V/m² where it is small."]}, "run_times": {"this_property": ["r²SCAN single point with electric field gradients (8 atoms, 4,000 k-points): 2.0 min on 4 vCPUs (Intel Xeon).", "r²SCAN single point with electric field gradients on a coarser k-mesh as a check (8 atoms, 2,048 k-points): 53 s on 4 vCPUs (Intel Xeon).", "r²SCAN single point (8 atoms, 864 k-points): 28 s on 4 vCPUs (AMD EPYC).", "Together these used 13 vCPU-minutes."]}}